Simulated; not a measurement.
{"formula": "Y3O4Br", "space_group": "Cmcm", "property": "effective masses", "method": {"name": "r²SCAN without spin–orbit coupling or phonons, as the bare bands' conductivity masses, averaged over each edge's carriers at 300 K", "program": "The DFT code and BoltzTraP2 26.3.1", "known_error": "In our tests against HSE06 with spin–orbit coupling, r²SCAN's mean masses were 8% off for the electrons of 12 semiconductors and 13% off for the holes of nine, which were mostly too light."}, "notes": ["A carrier's mass is the harmonic mean over directions.", "The distance to the next band is the least at one k-point, among the states within 0.1 eV of the edge.", "The remaining notes are on the crystal's structure and ground state.", "The gap in r²SCAN is typically 20 to 30% too narrow, by our tests."], "values": {"electron_mass_mₑ": 0.5, "electron_masses_by_direction_mₑ": {"along a": 0.36, "along c": 0.54, "along b": 0.7}, "electron_density_of_states_mass_mₑ": 0.5, "effective_density_of_conduction_states_at_300_K_per_cm3": 8.9e+18, "conduction_bottom_at": "Γ", "distance_to_the_next_conduction_band_eV": 0.43, "hole_mass_mₑ": 2.4, "hole_masses_by_direction_mₑ": {"along a": 1.5, "along b": 2.3, "along c": 6.4}, "hole_density_of_states_mass_mₑ": 2.3, "effective_density_of_valence_states_at_300_K_per_cm3": 9e+19, "valence_top_at": "Γ", "distance_to_the_next_valence_band_eV": 0.0}, "structure": {"cell": {"a": 4.064, "b": 11.721, "c": 11.616}, "sites": [["Y", "4c", 0, 0.3819, 0.25], ["Y", "8f", 0, 0.3141, 0.603], ["O", "4c", 0, 0.5666, 0.25], ["O", "4c", 0, 0.809, 0.25], ["O", "8f", 0, 0.27, 0.0896], ["Br", "4a", 0, 0, 0]], "relaxed_in": "r²SCAN", "starting_structure": "a calculated one from the Materials Project"}, "ground_state": {"method": "r²SCAN", "program": "dft", "energy_above_hull_meV_per_atom": 0, "magnetic_order": "none"}, "run_times": {"this_property": ["r²SCAN single point with band energies, 2 runs (16 atoms, 40 k-points): 11 s (bands at 40 k-points) and 11 s (bands at 27 k-points) on 4 vCPUs (AMD EPYC).", "r²SCAN single point with band energies, 4 runs (16 atoms, 40 k-points): from 9 s (bands at 189 k-points) to 17 s (bands at 191 k-points) on 16 vCPUs (AMD EPYC), summing to 53 s.", "BoltzTraP2, band interpolation and Boltzmann transport (16 atoms, 8 bands, 419 irreducible k-points): 19 s on 4 vCPUs (AMD EPYC).", "Together these used 17 vCPU-minutes."]}}